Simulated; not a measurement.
{"formula": "Y6IrCl10", "space_group": "P-1", "property": "electric field gradients and quadrupole couplings", "method": {"name": "r²SCAN+rVV10", "program": "dft", "known_error": "These runs use the DFT code's usual PAW data, as the ground state did."}, "notes": ["The gradients are for atoms at rest. Vzz is the tensor's principal value of largest size. A coupling is the size of eQVzz/h, for the isotope's tabulated quadrupole moment Q (Stone, IAEA, INDC(NDS)-0833, 2021). A site's number counts its element's sites in the structure's order.", "Spin–orbit coupling is left out, which can move the gradients at and beside Ir. In our tests it moved some heavy elements' by next to nothing, and Bi's in Bi₂Se₃ by over half.", "The gradients are those of the magnetic state, whose order, uneven filling of the orbitals or slight distortion can give a site a gradient or an asymmetry that the structure's symmetry forbids. Where it makes a site's atoms differ, the largest is given. An NQR line leaves out the hyperfine field of that order, which would split it.", "The remaining notes are on the crystal's structure and ground state.", "Without a U, r²SCAN+rVV10 can turn an insulating oxide or halide with moments into a metal.", "r²SCAN+rVV10 can give a metal moments that are too large, or that the real one lacks, and can choose the wrong order."], "caution": "Some of these results are doubtful; see the notes after them.", "structure": {"cell": {"a": 7.027, "b": 8.723, "c": 8.774, "alpha": 110.49, "beta": 97.06, "gamma": 107.26}, "sites": [["Y", "2i", 0.021, 0.6863, 0.8959], ["Y", "2i", 0.1384, 0.0526, 0.7455], ["Y", "2i", 0.3852, 0.1545, 0.1994], ["Ir", "1a", 0, 0, 0], ["Cl", "2i", 0.0959, 0.374, 0.8326], ["Cl", "2i", 0.1936, 0.733, 0.638], ["Cl", "2i", 0.2562, 0.0839, 0.4605], ["Cl", "2i", 0.3716, 0.4743, 0.2874], ["Cl", "2i", 0.4445, 0.8232, 0.0787]], "relaxed_in": "r²SCAN+rVV10", "starting_structure": "a guess, made by putting other elements into another crystal's structure, and relaxing or resizing it with learned potentials"}, "values": {"sites": {"Y1": {"Vzz_1e21_V_per_m2": -6.39, "asymmetry": 0.27}, "Y2": {"Vzz_1e21_V_per_m2": -9.81, "asymmetry": 0.48}, "Y3": {"Vzz_1e21_V_per_m2": -9.34, "asymmetry": 0.43}, "Ir": {"Vzz_1e21_V_per_m2": 48.8, "asymmetry": 0.14, "Vzz_axis": "at 27° to its shortest bond (to Y)", "isotope": "191Ir", "quadrupole_coupling_size_MHz": 963, "highest_NQR_line_MHz": 483}, "Cl1": {"Vzz_1e21_V_per_m2": -4.95, "asymmetry": 0.8, "isotope": "35Cl", "quadrupole_coupling_size_MHz": 9.78, "highest_NQR_line_MHz": 5.38}, "Cl2": {"Vzz_1e21_V_per_m2": -2.0, "asymmetry": 0.31, "isotope": "35Cl", "quadrupole_coupling_size_MHz": 3.95, "highest_NQR_line_MHz": 2.01}, "Cl3": {"Vzz_1e21_V_per_m2": -4.9, "asymmetry": 0.82, "isotope": "35Cl", "quadrupole_coupling_size_MHz": 9.68, "highest_NQR_line_MHz": 5.35}, "Cl4": {"Vzz_1e21_V_per_m2": -2.64, "asymmetry": 0.59, "isotope": "35Cl", "quadrupole_coupling_size_MHz": 5.22, "highest_NQR_line_MHz": 2.76}, "Cl5": {"Vzz_1e21_V_per_m2": 2.32, "asymmetry": 0.95, "isotope": "35Cl", "quadrupole_coupling_size_MHz": 4.58, "highest_NQR_line_MHz": 2.61}}}, "ground_state": {"method": "r²SCAN+rVV10", "program": "dft", "energy_above_hull_meV_per_atom": 0, "magnetic_order": "ferromagnetic"}, "notes_on_the_results": {"notes": ["By Löwdin's projections in the DFT code, Ir's d orbitals hold 7.91 electrons, and dxy + dx²−y² − (dxz + dyz)/2 − dz² is −0.02, with z along the axis of Vzz. These counts move charge from anions to cations, so they compare only between sites with like neighbours, and to about 0.03 electron. A positive imbalance makes Vzz more positive, but uneven p orbitals, which aren't counted, often outweigh it.", "The gradient at Ir is less sure than the known error says.", "At Y1, Y2, Y3, Cl1, Cl2, Cl3, Cl4 and Cl5, a coarser mesh of k-points may change the gradient by up to a quarter, or by 0.04 × 10²¹ V/m² where it is small.", "Where the asymmetry is near 1, Vzz's sign and axis say little.", "The remaining notes are on the crystal's structure and ground state.", "The ground state's Fermi level lies about 0.2 eV below a gap of about 0.8 eV, with 1 hole between them for every 17 atoms.", "Spin–orbit coupling takes the ground state's density of states at the Fermi level from 0.09 to 0.12 per eV per atom."]}, "run_times": {"this_property": ["r²SCAN+rVV10 single point with electric field gradients (17 atoms, 420 k-points, spin-polarised): 6.6 min on 16 vCPUs (Intel Xeon).", "r²SCAN+rVV10 single point with electric field gradients on a coarser k-mesh as a check (17 atoms, 210 k-points, spin-polarised): 2.5 min on 16 vCPUs (Intel Xeon).", "r²SCAN+rVV10 single point (17 atoms, 210 k-points, spin-polarised): 1.7 min on 16 vCPUs (AMD EPYC).", "Together these used 2.9 vCPU-hours."]}}